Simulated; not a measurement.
{"material": "amorphous SiO₂/largely crystalline HfO₂ with an oxide layer of 75% Ho and 25% Ge", "family": "dipole layers between amorphous silica and largely crystalline hafnia", "design": {"dopant": "Ho", "codopant": "Ge", "share": 25}, "added_cations_1e14_per_cm2": {"Ge": 1.81, "Ho": 5.44}, "method": "Learned potentials made this structure. NEP89 quenched the two films, and PET-MAD relaxed them, and then, with every mass set to 25 u, melted the middle of the stack at 5000 K, held it at 3200 K for 4.5 ps, cooled it to 1400 K in 9 ps and then to 100 K, and relaxed it. r²SCAN in our DFT code at 500 eV (PAW, Γ point, dipole correction) then relaxed it for up to 12 steps, towards 0.12 eV/Å. Atoms tagged 0 stayed where the potentials put them, and those tagged 2 moved as one body. The undoped stacks' and crystalline oxides' values were calculated beforehand in our DFT code, with the same PAW files. A threshold shift is the vacuum step of a blank, which is the same stack with a layer of HfO₂, less this stack's. The learned potential is poor for open 4f shells, so it melted Y in place of Ho, and only the DFT relaxation tells the two apart. There Ho is trivalent, with its 4f electrons held in the core, so their levels are left out of the gap.", "check_against_measurements": "This method missed its check: for six elements, differences between mean shifts were 0.32 V off, where 0.25 was allowed and predicting no change gives 0.44. That supports a large change's direction, and not its size. The other quantities are unchecked. No measured shift was compared for Ge. No measured shift was compared for Ho.", "limits": "There is no silicon channel, gate metal or fixed charge, and the layer was put at the interface by hand. The potentials have no explicit long-range electrostatics. PET-MAD's energies favour large dipoles more than r²SCAN's do, so it probably exaggerates differences between layers. The slab's free faces can set its gap. The melt's height is fixed by an assumed volume for each oxide, which the added thickness mostly repeats.", "note": "This is one small glass. Its step scatters from glass to glass by 0.6 to 1.2 V, depending on the layer, so only the mean of many is a prediction. A state's shares are as our DFT code divides it among the atoms, and another division would give other shares.", "caution": "Some of these results are doubtful; see the notes after them.", "zero_of_the_shifts": "The blank only adds HfO₂ to HfO₂, which should shift nothing, yet its vacuum step lies 0.26 ± 0.05 V from that of the stack with no layer, for an unknown cause. So the zero of these shifts is unsure by about that much, and those from the blank were mostly more negative than the measured ones.", "threshold_shift_of_all_cells_V": {"mean": -0.332, "standard_error": 0.077, "cells": 127, "mean_from_the_stack_with_no_layer": -0.067}, "r2SCAN": {"vacuum_step_hafnia_less_silica_eV": -0.983, "slab_gap_eV": 4.258, "highest_filled_state_shares": {"O": 0.94, "Si": 0.0, "Hf": 0.02, "Ge": 0.0, "Ho": 0.03}, "lowest_empty_state_shares": {"O": 0.4, "Si": 0.0, "Hf": 0.6, "Ge": 0.0, "Ho": 0.0}, "threshold_shift_V": -0.434, "largest_force_left_eV_per_angstrom": 0.097, "dopants": {"Ge": {"effective_coordination_number": 3.9, "oxygen_bond_angstrom": 1.749, "share_of_its_oxygens_on_Si": 0.5, "share_of_its_oxygens_on_Hf": 0.12}, "Ho": {"effective_coordination_number": 5.27, "oxygen_bond_angstrom": 2.27, "share_of_its_oxygens_on_Si": 0.38, "share_of_its_oxygens_on_Hf": 0.46}}, "Si_O_Si_bridges": 43, "oxygens_on_one_Si": 10, "O_O_bonds": 0}, "structure_from_the_learned_potentials": {"cell_angstrom": [10.5, 10.5, 29.0], "elements": "O O O O O O Si O O O O O Si Si O O Si O O Si O O Si Si O O O Si O Si Si O O O O O Si O O O Si O O Si Si Si O Si Si Si Si Si O O Si Si O O O O O Si O O Si O O O O O O O Hf O Hf Hf O Hf Hf Hf O Hf O O O O O O O Hf Hf O Hf Hf O O O O Hf O O O Hf O O O O Hf O O O O O Hf O O O Hf Hf Hf O Hf O O O Hf Hf O O O O O O O O O O Hf Hf O O O Hf O Ge O O Ho O O O O O O Ge Ho O O Ho O Ho O Ho Ho O", "tags": "110111010000111101000011111101010110011010100010111110011111100110000001211121212222122121212111212211212112111221112111122221221122122221211122111111111111111111111", "positions_angstrom": [[9.294, 3.556, 10.922], [3.302, 10.3, 10.68], [5.738, 10.232, 6.181], [3.723, 5.068, 10.167], [3.237, 6.972, 15.229], [8.311, 1.059, 11.181], [6.43, 6.566, 7.409], [1.464, 8.79, 11.591], [1.25, 0.537, 7.294], [0.655, 1.933, 5.174], [3.642, 8.702, 6.619], [6.142, 5.999, 8.931], [5.182, 2.416, 11.698], [4.787, 6.293, 9.801], [10.061, 1.322, 8.969], [8.472, 9.906, 16.765], [0.728, 7.141, 7.81], [2.234, 1.823, 9.361], [9.621, 7.134, 5.264], [8.644, 1.46, 8.148], [10.139, 5.967, 7.568], [3.02, 0.403, 5.501], [2.125, 5.825, 15.059], [3.012, 4.679, 11.614], [10.23, 6.934, 11.744], [3.248, 6.027, 12.506], [9.712, 4.919, 13.125], [4.479, 7.121, 12.565], [0.461, 9.756, 5.068], [8.646, 10.078, 11.794], [0.999, 1.764, 8.331], [5.294, 6.942, 11.183], [2.16, 6.698, 7.158], [0.786, 7.492, 9.408], [4.731, 1.846, 10.24], [4.944, 6.432, 6.695], [1.363, 0.512, 5.678], [7.76, 2.474, 9.069], [2.48, 4.28, 14.683], [7.773, 0.113, 7.922], [3.596, 0.916, 9.542], [8.379, 9.39, 5.752], [6.652, 3.091, 11.433], [7.14, 9.61, 6.809], [4.124, 10.233, 6.559], [3.674, 7.267, 7.33], [2.333, 0.212, 13.225], [10.28, 2.947, 6.159], [0.228, 8.135, 10.795], [10.123, 6.502, 13.29], [2.731, 9.639, 12.06], [8.012, 2.562, 10.671], [10.29, 2.456, 13.015], [0.056, 8.493, 7.215], [9.87, 8.713, 5.762], [9.52, 1.274, 13.853], [4.003, 3.495, 12.22], [9.479, 9.183, 10.695], [1.022, 6.538, 14.09], [0.226, 9.732, 18.225], [1.422, 4.205, 11.657], [9.252, 5.818, 6.211], [8.962, 2.128, 6.697], [7.311, 9.504, 12.452], [10.361, 3.799, 12.128], [9.746, 4.379, 5.568], [3.961, 7.389, 8.925], [6.796, 8.162, 7.472], [7.65, 5.815, 6.617], [4.055, 0.388, 8.052], [0.745, 3.134, 7.474], [5.164, 1.445, 13.003], [5.276, 6.688, 22.401], [8.73, 4.194, 19.992], [5.052, 0.651, 18.116], [8.798, 5.717, 18.511], [5.276, 2.804, 23.875], [7.04, 8.248, 19.89], [3.526, 4.1, 23.505], [1.825, 0.459, 18.661], [1.776, 2.804, 23.877], [7.027, 9.351, 23.502], [0.026, 0.321, 22.116], [7.026, 2.85, 21.92], [8.688, 9.444, 19.739], [5.279, 8.056, 23.872], [5.276, 10.496, 23.927], [5.352, 4.257, 19.98], [3.524, 2.849, 21.92], [1.827, 5.716, 18.533], [3.526, 9.35, 23.502], [5.376, 8.97, 15.565], [7.024, 4.1, 23.505], [10.494, 3.108, 19.812], [5.559, 9.482, 19.347], [5.677, 6.141, 16.432], [3.526, 0.322, 22.113], [7.126, 1.486, 18.251], [8.774, 6.686, 22.402], [0.03, 8.1, 21.916], [1.781, 6.988, 20.226], [8.857, 1.678, 20.21], [0.026, 9.348, 23.504], [1.718, 1.702, 20.264], [3.527, 5.572, 22.116], [9.001, 7.207, 14.188], [5.25, 1.699, 20.097], [1.776, 6.686, 22.4], [1.865, 9.514, 20.106], [1.778, 4.243, 20.013], [7.028, 6.856, 18.547], [8.777, 8.055, 23.873], [8.776, 10.497, 23.932], [7.044, 3.01, 19.742], [6.065, 3.804, 14.992], [5.519, 6.829, 13.786], [0.027, 2.848, 21.923], [8.981, 0.385, 18.374], [0.105, 8.351, 19.828], [3.57, 3.189, 19.797], [3.44, 9.84, 18.143], [5.277, 1.437, 22.402], [3.527, 8.099, 21.918], [1.776, 5.246, 23.928], [5.276, 5.246, 23.929], [5.283, 5.708, 18.468], [1.776, 1.436, 22.404], [8.778, 2.805, 23.877], [8.692, 6.394, 16.64], [7.033, 4.258, 18.028], [8.772, 5.246, 23.931], [7.025, 5.572, 22.115], [5.39, 1.246, 16.157], [7.03, 8.1, 21.917], [1.776, 8.054, 23.871], [7.029, 0.324, 22.114], [1.777, 10.495, 23.93], [3.617, 8.404, 19.71], [0.025, 4.1, 23.506], [2.457, 1.576, 15.673], [5.21, 7.022, 20.278], [8.891, 6.951, 20.274], [8.778, 1.437, 22.406], [0.024, 5.572, 22.117], [1.605, 0.278, 14.879], [0.108, 1.815, 18.107], [9.01, 3.766, 15.715], [6.29, 10.345, 14.138], [3.414, 1.852, 18.28], [1.192, 9.256, 15.507], [3.541, 4.534, 18.2], [9.718, 10.396, 13.013], [3.55, 7.022, 18.29], [7.981, 1.367, 14.345], [4.912, 7.337, 15.442], [7.269, 2.548, 16.194], [1.397, 5.573, 16.49], [0.014, 1.201, 15.14], [4.169, 2.769, 14.708], [0.061, 7.087, 18.278], [7.615, 5.505, 15.052], [0.033, 4.447, 18.221], [0.531, 3.348, 16.206], [9.874, 8.259, 16.239], [3.892, 8.644, 12.675]]}, "structure_after_r2SCAN": {"cell_angstrom": [10.5, 10.5, 29.0], "elements": "O O O O O O Si O O O O O Si Si O O Si O O Si O O Si Si O O O Si O Si Si O O O O O Si O O O Si O O Si Si Si O Si Si Si Si Si O O Si Si O O O O O Si O O Si O O O O O O O Hf O Hf Hf O Hf Hf Hf O Hf O O O O O O O Hf Hf O Hf Hf O O O O Hf O O O Hf O O O O Hf O O O O O Hf O O O Hf Hf Hf O Hf O O O Hf Hf O O O O O O O O O O Hf Hf O O O Hf O Ge O O Ho O O O O O O Ge Ho O O Ho O Ho O Ho Ho O", "tags": "110111010000111101000011111101010110011010100010111110011111100110000001211121212222122121212111212211212112111221112111122221221122122221211122111111111111111111111", "positions_angstrom": [[9.378, 3.573, 10.89], [3.41, 10.266, 10.621], [5.738, 10.232, 6.181], [3.778, 5.056, 10.15], [3.552, 6.876, 15.104], [8.411, 1.068, 11.13], [6.43, 6.566, 7.409], [1.549, 8.834, 11.558], [1.25, 0.537, 7.294], [0.655, 1.933, 5.174], [3.642, 8.702, 6.619], [6.142, 5.999, 8.931], [5.278, 2.404, 11.655], [4.8, 6.299, 9.786], [10.065, 1.319, 8.962], [8.834, 9.783, 16.644], [0.728, 7.141, 7.81], [2.244, 1.81, 9.358], [9.621, 7.134, 5.264], [8.644, 1.46, 8.148], [10.139, 5.967, 7.568], [3.02, 0.403, 5.501], [2.426, 5.747, 14.902], [3.123, 4.66, 11.612], [10.415, 6.913, 11.682], [3.413, 5.993, 12.511], [9.824, 4.938, 13.072], [4.609, 7.134, 12.532], [0.461, 9.756, 5.068], [8.778, 10.087, 11.733], [0.999, 1.764, 8.331], [5.354, 6.979, 11.12], [2.16, 6.698, 7.158], [0.873, 7.506, 9.378], [4.78, 1.85, 10.209], [4.944, 6.432, 6.695], [1.363, 0.512, 5.678], [7.79, 2.5, 9.055], [2.735, 4.183, 14.543], [7.773, 0.113, 7.922], [3.627, 0.93, 9.528], [8.379, 9.39, 5.752], [6.736, 3.093, 11.396], [7.14, 9.61, 6.809], [4.124, 10.233, 6.559], [3.674, 7.267, 7.33], [2.521, 0.278, 13.129], [10.28, 2.947, 6.159], [0.336, 8.155, 10.759], [10.34, 6.497, 13.226], [2.85, 9.64, 12.01], [8.097, 2.575, 10.647], [10.465, 2.463, 12.933], [0.056, 8.493, 7.215], [9.87, 8.713, 5.762], [9.758, 1.251, 13.769], [4.117, 3.47, 12.19], [9.572, 9.168, 10.628], [1.247, 6.452, 14.014], [0.678, 9.743, 18.006], [1.527, 4.231, 11.619], [9.252, 5.818, 6.211], [8.962, 2.128, 6.697], [7.466, 9.51, 12.416], [10.473, 3.814, 12.073], [9.746, 4.379, 5.568], [3.961, 7.389, 8.925], [6.796, 8.162, 7.472], [7.65, 5.815, 6.617], [4.055, 0.388, 8.052], [0.745, 3.134, 7.474], [5.329, 1.435, 12.963], [5.765, 6.691, 22.182], [9.177, 4.18, 19.815], [5.519, 0.612, 17.946], [9.272, 5.696, 18.352], [5.764, 2.807, 23.655], [7.522, 8.243, 19.678], [4.014, 4.103, 23.285], [2.298, 0.471, 18.396], [2.265, 2.808, 23.658], [7.516, 9.354, 23.283], [0.515, 0.324, 21.897], [7.514, 2.854, 21.701], [9.164, 9.444, 19.55], [5.767, 8.06, 23.653], [5.764, 10.5, 23.707], [5.823, 4.248, 19.796], [4.012, 2.853, 21.7], [2.298, 5.698, 18.342], [4.014, 9.354, 23.283], [5.616, 8.977, 15.498], [7.512, 4.104, 23.285], [10.954, 3.077, 19.61], [6.029, 9.463, 19.155], [6.121, 6.182, 16.259], [4.014, 0.326, 21.893], [7.584, 1.475, 18.034], [9.262, 6.69, 22.183], [0.518, 8.104, 21.697], [2.261, 6.995, 20.005], [9.327, 1.662, 19.993], [0.515, 9.351, 23.284], [2.187, 1.694, 20.026], [4.016, 5.576, 21.896], [9.261, 7.266, 14.116], [5.736, 1.684, 19.905], [2.264, 6.69, 22.181], [2.335, 9.52, 19.86], [2.248, 4.236, 19.804], [7.51, 6.835, 18.357], [9.265, 8.059, 23.654], [9.264, 10.5, 23.712], [7.507, 2.996, 19.538], [6.32, 3.806, 14.898], [5.748, 6.888, 13.66], [0.515, 2.851, 21.703], [9.426, 0.359, 18.159], [0.582, 8.367, 19.609], [4.043, 3.184, 19.594], [3.91, 9.831, 17.938], [5.766, 1.44, 22.182], [4.016, 8.103, 21.698], [2.264, 5.249, 23.708], [5.764, 5.25, 23.71], [5.759, 5.696, 18.292], [2.264, 1.44, 22.185], [9.266, 2.809, 23.658], [9.148, 6.288, 16.471], [7.459, 4.238, 17.825], [9.261, 5.249, 23.711], [7.513, 5.576, 21.895], [5.759, 1.23, 15.98], [7.518, 8.104, 21.698], [2.264, 8.058, 23.652], [7.517, 0.328, 21.895], [2.265, 10.499, 23.71], [4.079, 8.397, 19.49], [0.513, 4.104, 23.287], [2.742, 1.458, 15.71], [5.685, 7.015, 20.06], [9.372, 6.956, 20.073], [9.266, 1.441, 22.186], [0.512, 5.576, 21.897], [1.872, 0.242, 14.8], [0.539, 1.82, 17.885], [9.35, 3.712, 15.563], [6.498, 10.375, 14.099], [3.92, 1.85, 18.09], [1.501, 9.167, 15.296], [4.019, 4.528, 18.0], [9.915, 10.402, 12.886], [4.018, 7.018, 18.068], [8.229, 1.332, 14.281], [5.211, 7.333, 15.339], [7.584, 2.582, 16.046], [1.772, 5.494, 16.358], [0.299, 1.164, 15.022], [4.457, 2.729, 14.68], [0.505, 7.084, 18.076], [7.961, 5.489, 14.948], [0.468, 4.424, 18.062], [0.856, 3.326, 16.073], [10.22, 8.196, 16.085], [3.974, 8.631, 12.643]]}, "notes_on_the_results": {"known_limit": "Where our DFT code holds a lanthanide's 4f shell in the core, it uses pslibrary's PAW files with an added f projector. That projector was set by agreement with VASP, so a repeat in VASP isn't wholly independent. "}, "run_times": ["melt and quench of 2 cells with the learned potential PET-MAD, 64 runs (165 atoms): 2,125 to 6,753 s each on 4 vCPUs (AMD EPYC, Intel Xeon).", "r²SCAN relaxation in our DFT code, 128 runs (165 atoms): 125 to 867 s each on 16 vCPUs (AMD EPYC, Intel Xeon).", "HSE06 single point in our DFT code, 4 runs (165 atoms): 452 to 1,089 s each on 16 vCPUs (AMD EPYC, Intel Xeon)."]}